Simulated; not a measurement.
{"formula": "Cr3RhIr2", "space_group": "Imma", "property": "relaxed structure and formation energy", "method": {"name": "r²SCAN", "program": "dft", "known_error": "On magnetic metals in our tests, it missed measured formation enthalpies by 0.08 eV per atom and volumes by 2% on average. Its competing phases and elements may have used any of our builds. Put on one zero, their energies agreed within 0.13 meV per atom in nine of ten, but about one magnetic run in fifty ended in another state."}, "notes": ["A learned potential took the relaxation's first steps, and DFT finished it. No distortion of lower symmetry was looked for, except any that an order of spins or orbitals brings, so the crystal may be unstable against one.", "In our tests the cohesive energies of 22 transition metals missed by 0.4 eV per atom on average, and a compound carries its elements' errors in proportion.", "The states at the Fermi level are averaged over about 0.1 eV.", "A label such as Cr1 counts that element's sites, in the structure's order.", "The formation energy is relative to antiferromagnetic bcc Cr, fcc Rh and fcc Ir.", "Our list of phases has no other structure of this formula, so none was compared.", "r²SCAN puts the magnetic metals Cr, Fe and Co too low in energy beside many of their compounds, so one that has been made can seem unstable, most of all where that element is among its competing phases. In our tests, the formation energies of CoSb, Co₂P, Zr₂Co, HfCo₂, FeGe, FeSi and Cr₃Si lay about 0.1 to 0.2 eV per atom above measured ones, but those of Pt's alloys with Cr or Fe (CrPt₃, FePt, FePt₃ and Fe₃Pt) lay about as far below.", "r²SCAN can give a metal moments that are too large, or that the real one lacks, and can choose the wrong order.", "r²SCAN's large moments on Cr made several metals' volumes over 5% too large in our tests."], "values": {"formation_energy_eV_per_atom": -0.209, "energy_above_hull_meV_per_atom": 13, "cohesive_energy_eV_per_atom": 5.23, "band_gap_eV": 0.0, "states_at_fermi_level_per_eV_per_atom": 1.13, "unenhanced_sommerfeld_coefficient_mJ_per_K2_per_mol_of_atoms": 2.67, "density_g_per_cm3": 13.08, "volume_Å3_per_atom": 13.62, "magnetic_order": "antiferromagnetic", "kind_of_order_is_decided_in_this_method": true, "net_moment_μB_per_formula_unit": 0.0, "formation_energy_with_spin_orbit_eV_per_atom": -0.209, "band_gap_with_spin_orbit_eV": 0.0, "states_at_fermi_level_with_spin_orbit_per_eV_per_atom": 1.16, "dimensions_of_bonding": 3, "is_polar": false, "nearest_neighbours_Å": {"Cr–Ir": 2.65, "Cr–Rh": 2.66}, "neighbours": {"Cr1": "6 Ir at 2.66 Å, 2 Rh at 2.67 Å and 4 Cr at 2.72 Å [cuboctahedron]", "Cr2": "5 Ir (1 at 2.65, 2 at 2.66 and 2 at 2.67 Å), 3 Rh at 2.66 Å and 4 Cr at 2.72 Å [cuboctahedron]", "Rh": "8 Cr (6 at 2.66 and 2 at 2.67 Å), 2 Ir at 2.71 Å and 2 Rh at 2.71 Å [cuboctahedron]", "Ir1": "8 Cr (6 at 2.66 and 2 at 2.67 Å) and 4 Ir (2 at 2.72 and 2 at 2.73 Å) [cuboctahedron]", "Ir2": "8 Cr (2 at 2.65, 4 at 2.66 and 2 at 2.67 Å), 2 Rh at 2.71 Å and 2 Ir at 2.72 Å [cuboctahedron]"}, "lowest_mixture_of_other_formulas": [{"formula": "CrIr", "space_group": "Cmmm", "share_of_atoms": 0.667, "formation_energy_eV_per_atom": -0.253, "structure_is_by_analogy": true}, {"formula": "CrRh", "space_group": "Pmma", "share_of_atoms": 0.333, "formation_energy_eV_per_atom": -0.159, "structure_is_by_analogy": true}], "energy_above_that_mixture_meV_per_atom": 13}, "structure": {"cell": {"a": 3.843, "b": 7.376, "c": 11.527}, "sites": [["Cr", "4a", 0, 0, 0], ["Cr", "8h", 0, 0, 0.3336], ["Rh", "4e", 0, 0.25, 0.833], ["Ir", "4e", 0, 0.25, 0.166], ["Ir", "4e", 0, 0.25, 0.501]], "relaxed_in": "r²SCAN", "before_relaxation": {"source": "a calculated one from the Alexandria database", "space_group": "Imma", "cell": {"a": 3.797, "b": 7.338, "c": 11.5}, "sites": [["Cr", "4a", 0, 0, 0], ["Cr", "8h", 0, 0.0008, 0.3355], ["Rh", "4e", 0, 0.25, 0.8326], ["Ir", "4e", 0, 0.25, 0.1664], ["Ir", "4e", 0, 0.25, 0.501]]}}, "notes_on_the_results": {"notes": ["The values with spin–orbit coupling rest on a further run, with no atom moved and the spins started along c. All the others leave it out. The coupling's change in the states at the Fermi level is only rough, above all near a band's edge, since its tetrahedra aren't corrected for the bands' curvature.", "The hull is built from a list of measured and predicted phases of these elements, in the same method. Most of those were relaxed by a learned potential and then loosely by DFT, which in a few left the potential's cell as it was. Where a further search of such a phase's structure and magnetic order ended lower and lowers the hull, that result counts."]}, "run_times": {"relaxation_and_ground_state": ["The learned potential PET-OMat, first guess at the structure, which DFT may not use (12 atoms): 13 s on 4 vCPUs (AMD EPYC).", "r²SCAN single point, 2 runs (12 atoms): 15 s (72 k-points, spin-polarised) and 18 s (300 k-points, light settings) on 4 vCPUs (Intel Xeon).", "r²SCAN single point, 31 runs (spin-polarised): from 8 s (12 atoms, 300 k-points, light settings) to 65 s (24 atoms, 144 k-points, light settings) on 16 vCPUs, summing to 9.6 min.", "r²SCAN relaxation, 5 runs: from 8 s (12 atoms, 240 k-points, 6 steps) to 35 s (12 atoms, 540 k-points, spin-polarised, 5 steps) on 16 vCPUs, summing to 2.1 min.", "r²SCAN single point (12 atoms, 300 k-points, spin-polarised, light settings): 22 s on 16 vCPUs (Intel Xeon).", "r²SCAN single point with band energies (24 atoms, 270 k-points, bands at 150 k-points, spin-polarised): 75 s on 16 vCPUs (AMD EPYC).", "r²SCAN single point with density of states (24 atoms, 72 k-points, 576-point k-mesh for the density of states, spin-polarised): 88 s on 16 vCPUs (Intel Xeon).", "r²SCAN+SOC single point with density of states (24 atoms, 72 k-points, 576-point k-mesh for the density of states): 3.0 min on 16 vCPUs (Intel Xeon).", "Together these used 4.8 vCPU-hours."]}}